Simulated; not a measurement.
{"formula": "RbYb(SO4)2", "space_group": "P2/c", "property": "effective masses", "method": {"name": "r²SCAN without spin–orbit coupling or phonons, as the bare bands' conductivity masses, averaged over each edge's carriers at 300 K", "program": "The DFT code and BoltzTraP2 26.3.1"}, "notes": ["A carrier's mass is the harmonic mean over directions.", "The distance to the next band is the least at one k-point, among the states within 0.1 eV of the edge.", "A density-of-states mass is that of one band with both spins which would hold as many carriers.", "Spin–orbit coupling on its heavy atoms can change the masses markedly.", "The moments are held in their order, which a real crystal may have lost at 300 K. Another order, even of nearly the same energy, can halve or double a heavy mass.", "Values are capped at 50 mₑ. A heavier mass is only rough, and the interpolation's noise can make it far too light.", "Coordinates of k are in the reciprocal axes of the conventional cell.", "The remaining notes are on the crystal's structure and ground state.", "r²SCAN binds trivalent Yb too weakly, by about 0.6 eV for each Yb atom beyond its usual error, and divalent YbCl₂ by 0.4, in our tests against measurement. It also puts Yb's filled 4f levels too high, which narrows the gap of a compound of divalent Yb or closes it.", "Beside the open 4f shell of trivalent Ce, Eu or Yb, the gap in r²SCAN usually opens at the 4f levels, and was 4 to 8 times too narrow in our tests on five oxides.", "r²SCAN can choose the wrong magnetic order, or give one to a crystal that really has none."], "caution": "Some of these results are doubtful; see the notes after them.", "values": {"electron_mass_mₑ": "over 50", "electron_masses_by_direction_mₑ": {"along b": 48, "along c": "over 50", "normal to the bc plane": "over 50"}, "electron_density_of_states_mass_mₑ": 22, "effective_density_of_conduction_states_at_300_K_per_cm3": 2.7e+21, "conduction_bottom_at": "Γ", "distance_to_the_next_conduction_band_of_its_spin_eV": 0.0, "distance_to_the_conduction_bottom_of_the_other_spin_eV": "over 5", "hole_mass_mₑ": 19, "hole_masses_by_direction_mₑ": {"along c": 8.7, "along b": 27, "normal to the bc plane": "over 50"}, "hole_density_of_states_mass_mₑ": 8.6, "effective_density_of_valence_states_at_300_K_per_cm3": 6.3e+20, "valence_top_at": "zone-boundary point k = (0.5, 0, 0)", "distance_to_the_next_valence_band_of_its_spin_eV": 0.0, "distance_to_the_valence_top_of_the_other_spin_eV": 0.13}, "structure": {"cell": {"a": 8.791, "b": 5.093, "c": 7.64, "beta": 95.54}, "sites": [["Rb", "2e", 0, 0.187, 0.25], ["Yb", "2f", 0.5, 0.1009, 0.25], ["S", "4g", 0.2855, 0.3229, 0.8431], ["O", "4g", 0.1433, 0.3143, 0.9236], ["O", "4g", 0.2815, 0.1524, 0.6846], ["O", "4g", 0.3239, 0.4043, 0.2982], ["O", "4g", 0.4185, 0.2091, 0.9593]], "relaxed_in": "r²SCAN", "starting_structure": "a guess, made by putting other elements into another crystal's structure, and relaxing or resizing it with learned potentials"}, "ground_state": {"method": "r²SCAN", "program": "dft", "energy_above_hull_meV_per_atom": 0, "magnetic_order": "ferromagnetic", "kind_of_order_is_decided_in_this_method": false}, "notes_on_the_results": {"notes": ["The conduction band comes within 0.02 eV of its bottom at the zone-boundary point k = (0.5, 0, 0) too.", "Electrons, whose edge lies at Γ: 48.5 mₑ along b, 210 along c and 5400 normal to the bc plane, with a harmonic mean of 120. Their band comes within 0.02 eV of that edge at the zone-boundary point k = (0.5, 0, 0), where the gap counts as direct. Their density-of-states mass, that of one band with both spins which would hold as many carriers as all their valleys do, is 22.4 mₑ. At the edge's own wavevector, the next band of its spin lies 0.01 eV higher. Among the states within 0.1 eV of the edge, that vertical distance falls to zero. The other spin's edge lies about 5.85 eV higher.", "Holes, whose edge lies at the zone-boundary point k = (0.5, 0, 0): 8.68 mₑ along c, 27.4 along b and 140 normal to the bc plane, with a harmonic mean of 18.9. Their density-of-states mass, that of one band with both spins which would hold as many carriers as all their valleys do, is 8.61 mₑ. At the edge's own wavevector, the next band of its spin lies 0.18 eV lower. Among the states within 0.1 eV of the edge, that vertical distance falls to zero. The other spin's edge lies about 0.13 eV lower.", "The gap of these bands, 0.83 eV, is well under HSE06's, 4.33, so their edges may be other states than the real ones, or have other shapes.", "The remaining notes are on the crystal's structure and ground state.", "The magnetic order is undecided, since the lowest states are too close to rank with confidence."], "on_the_method": {"known_error": "We have no test on magnets or on bands as narrow as its electrons' and holes', whose masses depend strongly on the functional, and whose real carriers often hop as small polarons."}}, "run_times": {"this_property": ["r²SCAN single point with band energies, 4 runs (24 atoms, 120 k-points, spin-polarised): from 22 s (bands at 52 k-points) to 3.1 min (bands at 320 k-points) on 16 vCPUs, summing to 6.3 min.", "BoltzTraP2, band interpolation and Boltzmann transport (24 atoms, 19 bands, 213 irreducible k-points): 5 s on 4 vCPUs (Intel Xeon).", "Together these used 1.7 vCPU-hours."]}}